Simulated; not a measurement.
{"material": "amorphous Si₄₅As₂₅Se₃₀", "nominal_atomic_percent": {"As": 25.0, "Se": 30.0, "Si": 45.0}, "how_its_cells_were_made": "A learned potential (a NEP) cooled 6 melts of about 100 atoms (starting temperature 1200 K) at 0.7 K/ps, under 0.3 GPa, and another, PET-MAD, annealed them. VASP, in r²SCAN+rVV10 without spin, then relaxed each glass's atoms and volume at 0 K. The melts were cooled under a load, which was chosen to bring six trial glasses near their measured densities. So fast a quench leaves more disorder than a real glass has, and the composition may really crystallise or unmix.", "cells": 6, "density": {"method": "The volume that VASP's r²SCAN+rVV10 gave after the learned potential's quench.", "known_error": "It was about 4% under the measured density in 32 chalcogenide glasses and films.", "g_per_cm3": 3.55}, "thermal_conductivity": {"method": "Calculated by the harmonic theory of Allen and Feldman, in r²SCAN+rVV10 without spin, by our plane-wave PAW DFT code. That relaxed each cell's atoms again at its volume, to 0.003 eV/Å, and found its force constants by perturbation theory, at 300 eV and Γ. They were interpolated to 4×4×4 wavevectors, with the long-ranged forces of the Born charges. Those forces are left out in cells 3, 4 and 6, where the filled and empty levels at that k-point, which may be a defect's, lie within 0.5 eV, and the levels there are smeared by 0.05 eV. A mode's diffusivity sums its couplings to the others by the heat flux, and we gave that sum's delta function a Gaussian's standard deviation of 0.61 to 0.66 meV, which is four spacings of the lower half of the modes. The modes have Bose–Einstein statistics, and the structure is frozen at every temperature. Anharmonicity, the long free paths of sound waves, any electrons' heat and a film's interfaces are left out.", "known_error": "It usually reads low, and it failed its check on changes. For about 35 chalcogenide glasses and films at room temperature, it gave a median of about 0.75 of the measured value, and 0.6 to 1.15 for eight in ten. Most bulk selenides read about 0.7, as did Ge₂Sb₂Te₅, the best-measured film, while one laboratory's films and two Te-rich glasses mostly read high. It followed the changes among bulk Ge–Ga–Se glasses, but among like tellurides it did worse than assuming none. Other temperatures are unchecked, and many such glasses soften or crystallise below 600 K.", "numerical_tests": "In tests on about ten chalcogenide cells, another k-point moved the value at 300 K by up to 4%, and the recommended 500 eV by about 1% at most. Leaving out the Born charges' forces lowered it by 2 to 6%. VASP's force constants, with our own sum, gave 7% more in one cell. Twice the atoms moved GeSe₂'s by −1 ± 3%.", "at_300_k_w_per_m_k": 0.22, "its_standard_error_over_the_cells": 0.006, "by_cell_at_300_k_w_per_m_k": {"1": 0.218, "2": 0.219, "3": 0.238, "4": 0.196, "5": 0.229, "6": 0.218}, "thermal_diffusivity_at_300_k_mm2_per_s": 0.155, "by_temperature_w_per_m_k": {"100 K": 0.177, "150 K": 0.198, "200 K": 0.209, "250 K": 0.216, "300 K": 0.22, "400 K": 0.224, "500 K": 0.226, "600 K": 0.227}}, "minimum_thermal_conductivity": {"method": "Cahill and Pohl's formula, for comparison, with the speeds of sound from Voigt's averages of VASP's r²SCAN+rVV10 elastic constants. For those a learned potential proposed how the ions follow a strain.", "known_error": "It reads high. For about 35 chalcogenides, the value at 300 K was a median 1.3 times the measured one, and 1.1 to 2.1 for eight in ten. Such cells' Young's moduli average about 14% under the measured ones, so the speeds are probably a little low.", "longitudinal_and_transverse_speeds_km_per_s": [3.68, 2.13], "at_300_k_w_per_m_k": 0.49, "at_high_temperature_w_per_m_k": 0.51}, "thermodynamics": {"method": "Our harmonic sums over the same r²SCAN+rVV10 modes of our DFT code, at constant volume.", "known_error": "They weren't checked against measurements. They leave out anharmonicity, expansion, the glass transition and the configurational entropy.", "heat_capacity_j_per_g_k": {"100 K": 0.23, "150 K": 0.302, "200 K": 0.349, "250 K": 0.379, "300 K": 0.398, "400 K": 0.42, "500 K": 0.431, "600 K": 0.438}, "vibrational_entropy_at_300_k_j_per_k_and_mole_of_atoms": 30.3, "zero_point_energy_mev_per_atom": 43.0}, "vibrations": {"method": "Our sums over the same harmonic r²SCAN+rVV10 modes and Allen–Feldman diffusivities of our DFT code, with the cells pooled. A participation ratio is 1 where all atoms share a mode's energy equally.", "known_error": "They weren't checked against measurements. In four cells of various glasses, VASP's wavenumbers agreed within about 5 cm⁻¹ (root mean square). So small a cell describes the lowest band poorly, and overstates a localised mode's participation ratio.", "columns": ["per cent of the modes", "their mean diffusivity in mm²/s", "per cent of the conductivity at 300 K", "their mean participation ratio at Γ", "per cent of the infrared intensity at Γ, by the Born charges of cells 1, 2 and 5"], "by_wavenumber_per_cm": {"0 to 50": [6.3, 0.5, 22.9, 0.26, 0.2], "50 to 100": [17.3, 0.271, 34.1, 0.33, 1.9], "100 to 150": [18.4, 0.186, 24.4, 0.4, 2.6], "150 to 200": [9.6, 0.098, 6.6, 0.31, 3.6], "200 to 250": [7.7, 0.043, 2.2, 0.16, 5.6], "250 to 300": [4.8, 0.032, 1.0, 0.14, 7.1], "300 to 350": [6.4, 0.035, 1.3, 0.13, 19.4], "350 to 400": [10.8, 0.059, 3.6, 0.15, 33.9], "400 to 450": [10.7, 0.057, 3.2, 0.15, 19.2], "450 to 500": [5.8, 0.024, 0.7, 0.08, 5.1], "500 to 550": [2.1, 0.006, 0.1, 0.05, 1.3], "550 to 600": [0.2, 0.001, 0.0, 0.05, 0.0]}}, "dielectric_response": {"method": "Perturbation theory in r²SCAN+rVV10 by our DFT code, on one shifted k-point, with the ions' part from the harmonic modes at Γ. One soft mode can dominate that part in a cell, so these are medians over cells 1, 2 and 5.", "known_error": "These weren't checked against measurements, and defect levels in a quenched cell's gap can inflate them. In 99 chalcogenide cells the electronic constant was a median 6% above that of a method in VASP, and the static one 9%. In cells 2 and 5, the program warned that the k-points may be too few for this response.", "electronic_dielectric_constant": 8.45, "static_dielectric_constant": 10.4, "mean_born_charges_e": {"As": -0.65, "Se": -1.45, "Si": 1.32}}, "run_times": ["r²SCAN+rVV10 relaxation, perturbation theory with a field and Allen–Feldman sums in our DFT code, 3 runs (97 to 103 atoms): 568 to 790 s each on 16 vCPUs (AMD EPYC).", "r²SCAN+rVV10 relaxation, perturbation theory and Allen–Feldman sums in our DFT code, 3 runs (97 to 103 atoms): 543 to 717 s each on 16 vCPUs (AMD EPYC)."]}